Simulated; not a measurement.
{"formula": "K5TeO6", "space_group": "C2/m", "property": "electric field gradients and quadrupole couplings", "method": {"name": "r²SCAN", "program": "dft", "known_error": "In our tests on 74 crystals, none a known magnet or with a U, 83 quadrupole couplings lay typically 10% from the measured ones, but small ones can be far off, and in four salts with nearly degenerate d orbitals Fe's Mössbauer splittings were mostly 1.6 to 3 times too large."}, "notes": ["The gradients are for atoms at rest. Vzz is the tensor's principal value of largest size. A coupling is the size of eQVzz/h, for the isotope's tabulated quadrupole moment Q (Stone, IAEA, INDC(NDS)-0833, 2021). A site's number counts its element's sites in the structure's order.", "Spin–orbit coupling is left out, which can move the gradients at and beside Te. In our tests it moved some heavy elements' by next to nothing, and Bi's in Bi₂Se₃ by over half.", "The gradients are those of the magnetic state, whose order, uneven filling of the orbitals or slight distortion can give a site a gradient or an asymmetry that the structure's symmetry forbids. Where it makes a site's atoms differ, the largest is given. An NQR line leaves out the hyperfine field of that order, which would split it.", "The remaining notes are on the crystal's structure and ground state.", "Without a U, r²SCAN can turn an insulating oxide or halide with moments into a metal.", "r²SCAN can give a metal moments that are too large, or that the real one lacks, and can choose the wrong order."], "caution": "Some of these results are doubtful; see the notes after them.", "values": {"sites": {"K1": {"Vzz_1e21_V_per_m2": -8.42, "asymmetry": 0.41, "Vzz_axis": "at 32° to its shortest bond (to O)", "isotope": "39K", "quadrupole_coupling_size_MHz": 12.3, "highest_NQR_line_MHz": 6.31}, "K2": {"Vzz_1e21_V_per_m2": -4.16, "asymmetry": 0.5, "Vzz_axis": "at 24° to its shortest bond (to O)", "isotope": "39K", "quadrupole_coupling_size_MHz": 6.06, "highest_NQR_line_MHz": 3.16}, "K3": {"Vzz_1e21_V_per_m2": 5.06, "asymmetry": 0.04, "Vzz_axis": "at 66° to its shortest bond (to O)", "isotope": "39K", "quadrupole_coupling_size_MHz": 7.38, "highest_NQR_line_MHz": 3.69}, "Te": {"Vzz_1e21_V_per_m2": -0.59, "asymmetry": 0.5}, "O1": {"Vzz_1e21_V_per_m2": 8.99, "asymmetry": 0.92, "isotope": "17O", "quadrupole_coupling_size_MHz": 5.56, "highest_NQR_line_MHz": 1.49}, "O2": {"Vzz_1e21_V_per_m2": 9.75, "asymmetry": 0.26, "isotope": "17O", "quadrupole_coupling_size_MHz": 6.04, "highest_NQR_line_MHz": 1.79}}}, "structure": {"cell": {"a": 6.485, "b": 11.028, "c": 6.272, "beta": 111.16}, "sites": [["K", "2a", 0, 0, 0], ["K", "4g", 0, 0.3279, 0], ["K", "4h", 0, 0.1662, 0.5], ["Te", "2d", 0, 0.5, 0.5], ["O", "4i", 0.3205, 0, 0.6902], ["O", "8j", 0.1887, 0.3749, 0.6951]], "relaxed_in": "r²SCAN", "starting_structure": "a calculated one from the Alexandria database"}, "ground_state": {"method": "r²SCAN", "program": "dft", "energy_above_hull_meV_per_atom": 41, "magnetic_order": "ferromagnetic", "kind_of_order_is_decided_in_this_method": false}, "notes_on_the_results": {"notes": ["At Te, O1 and O2, a coarser mesh of k-points may change the gradient by up to a quarter, or by 0.04 × 10²¹ V/m² where it is small.", "Where the asymmetry is near 1, Vzz's sign and axis say little.", "The remaining notes are on the crystal's structure and ground state.", "The magnetic order is undecided, since the lowest states are too close to rank with confidence.", "The ground state's Fermi level lies about 0.1 eV below a gap of about 2.7 eV, with 1 hole between them for every 12 atoms."]}, "run_times": {"this_property": ["r²SCAN single point with electric field gradients, 2 runs (12 atoms, spin-polarised): 38 s (8×8×8 k-mesh) and 2.0 min (10×10×10 k-mesh) on 16 vCPUs."]}}